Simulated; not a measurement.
{"formula": "MgZn4O5", "space_group": "P3m1", "property": "elastic stiffness", "method": {"name": "r²SCAN, from the stresses under strains of about 1% with the atoms relaxed, at 0 K", "program": "dft", "known_error": "In our tests of r²SCAN on semiconductors and insulators without moments, the bulk modulus was typically 6% from the measured one (167 crystals), and the shear modulus 4%, mostly too high (57)."}, "notes": ["The constants are the independent ones, in Voigt's notation, with x along a and y in the plane of a and b.", "The first three moduli are a polycrystal's, as Hill's means of Reuss's and Voigt's bounds, and they give the sound speeds and the Debye temperature. The hydrostatic bulk modulus is a single crystal's, in the limit of zero pressure. The minimum conductivity is Cahill's estimate of what vibrations alone would carry in the same solid fully disordered, at high temperature, and isn't the crystal's.", "An elastically stable crystal can still have unstable vibrations.", "The remaining notes are on the crystal's structure and ground state.", "The gap of an oxide of Zn, Cd, In or tetravalent Sn in r²SCAN is often half the real one."], "structure": {"cell": {"a": 3.245, "c": 25.895}, "sites": [["Mg", "1a", 0, 0, 0], ["Mg", "1a", 0, 0, 0.1993], ["Zn", "1a", 0, 0, 0.3981], ["Zn", "1a", 0, 0, 0.5985], ["Zn", "1a", 0, 0, 0.799], ["Zn", "1b", "1/3", "2/3", 0.0984], ["Zn", "1b", "1/3", "2/3", 0.2978], ["Zn", "1b", "1/3", "2/3", 0.4983], ["Zn", "1b", "1/3", "2/3", 0.6988], ["Zn", "1b", "1/3", "2/3", 0.8992], ["O", "1a", 0, 0, 0.1229], ["O", "1a", 0, 0, 0.3215], ["O", "1a", 0, 0, 0.522], ["O", "1a", 0, 0, 0.7224], ["O", "1a", 0, 0, 0.9235], ["O", "1b", "1/3", "2/3", 0.0221], ["O", "1b", "1/3", "2/3", 0.2214], ["O", "1b", "1/3", "2/3", 0.4218], ["O", "1b", "1/3", "2/3", 0.6222], ["O", "1b", "1/3", "2/3", 0.8227]], "relaxed_in": "r²SCAN", "starting_structure": "a calculated one from the Materials Project"}, "values": {"bulk_modulus_GPa": 145, "shear_modulus_GPa": 43.8, "young_modulus_GPa": 119, "poisson_ratio": 0.36, "elastically_stable": true, "elastic_constants_GPa": {"C11": 209, "C12": 124, "C13": 108, "C33": 205, "C44": 41.1, "C14": -0.4}, "density_g_per_cm3": 5.14, "hydrostatic_bulk_modulus_GPa": 144, "bulk_modulus_bounds_GPa": [144, 145], "shear_modulus_bounds_GPa": [43.6, 44.0], "universal_anisotropy_index": 0.05, "bulk_over_shear_modulus": 3.3, "young_moduli_along_x_y_z_GPa": [123, 123, 135], "linear_compressibilities_along_x_y_z_per_TPa": [2.16, 2.16, 2.6], "longitudinal_sound_speed_km_per_s": 6.28, "transverse_sound_speed_km_per_s": 2.92, "mean_sound_speed_km_per_s": 3.29, "debye_temperature_K": 430, "minimum_lattice_thermal_conductivity_W_per_m_K": 1.3}, "ground_state": {"method": "r²SCAN", "program": "dft", "energy_above_hull_meV_per_atom": 22, "magnetic_order": "none"}, "run_times": {"this_property": ["r²SCAN relaxation in a fixed cell for the elastic constants, 4 runs (20 atoms, 144 k-points): from 4 s (5 steps) to 5 s (7 steps) on one H100 GPU, summing to 18 s.", "r²SCAN relaxation in a fixed cell for the elastic constants (20 atoms, 144 k-points, 4 steps): 28 s on 4 vCPUs (AMD EPYC 9R45).", "Together these used 1.9 vCPU-minutes and 18 s of an H100."]}}